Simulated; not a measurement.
{"property": "capture of carriers at a defect's level", "host": "bixbyite In₂O₃", "formula": "In2O3", "space_group": "Ia-3", "defect": "Te on a site of O", "symbol": "Te_O", "level": "(+6/+5)", "method": "Every value is calculated by DFT, and not measured, in our plane-wave PAW DFT code. Each is under its method's name: the screened hybrid HSE06; DD-r²SCAN, which is r²SCAN with a share of 1/ε∞ = 0.232 of unscreened exact exchange; the middle-range hybrid HISS; or plain r²SCAN, whose gap is too narrow. The cell has 160 sites, on r²SCAN's lattice, with one mean-value k-point and smooth cutoffs centred on 510 eV (HSE06 and HISS) and 540 eV (DD-r²SCAN and r²SCAN). Each charge's start came from a search of many sites, shapes and spins in r²SCAN and HSE06. HSE06 relaxed those starts. To find two states that a downhill path joins, one charge's structure is then given the other charge and relaxed. Each method relaxed both states at those spins, and followed each along the line through the minima, with closed shells kept unpolarised. Lower electronic states were searched for at both minima's structures, and not at the other points. The points take a looser SCF tolerance than the default, which moved a test's energy by under 0.2 meV. Where the carrier leaves its orbital on the defect, the difference of the two curves is extended as a straight line. Levels have Kumagai and Oba's correction (Phys. Rev. B 89, 195205), and count from that method's own band edges. The ions beyond the cell are added, as a second vibration that a point charge displaces, to the relaxation energies, Huang–Rhys factors, light, barriers and cross-sections. Cross-sections follow Alkauskas, Yan and Van de Walle (Phys. Rev. B 90, 075202), on each method's anharmonic curves. All take HSE06's electron–phonon coupling with the bands within 26 meV of the edge, uncorrected for the cell's charge, and a point charge's Sommerfeld factor at HSE06's harmonic mean mass. That analysis is by our own code. There is no spin–orbit coupling, dispersion term, vibrational entropy or narrowing of the gap by vibrations.", "lab_check": {"result": "This kind missed most of the marks that were set before it was compared with measurements. Only its levels passed. The figures are HSE06's, mostly for Si, Ge and GaN, and no gate oxide or silicon nitride was checked.", "levels": "Passed in HSE06 and DD-r²SCAN, and missed in the other two. 55 of 57 were found, and missed by 0.13 eV on average (10% of the gap), and by up to 0.67. DD-r²SCAN's missed by 0.13, HISS's by 0.18 and r²SCAN's by 0.28. Differences within a host missed by 0.14 eV, which is 90% of their mean size, though those over 0.2 eV had the right sign in 93% of pairs. The only three in oxides (Ga₂O₃ and ZnO) were all about 0.4 eV too shallow (34 to 71% of their depth). HSE06's gaps of GaN and AlN are 8% too narrow, and the other hybrids' 5 to 16% too wide. Oxides' gaps may be further off.", "relaxation_energies": "Missed. 20 were too large by 0.17 eV on average (53% of the measured mean), as an offset and not a factor, and the other hybrids' were larger still. In GaN about 0.07 eV of that comes from how the measured ones are defined. Changes within a host were good to 28%, and those over 0.1 eV had the right sign in 96% of pairs. Ten phonon energies were 37% too low, largely as they leave out the ions beyond the cell.", "light": "Missed. All 16 energies were too low, by 0.45 eV on average (17%; DD-r²SCAN's missed by 12% and HISS's by 11%) and by up to 1.3 in ZnO, though changes over 0.2 eV within a host all had the right sign. Ten widths in GaN were within 11% on average, but their order was unreliable.", "cross_sections": "Missed badly. 30 of 44 got a value. The 16 that release under three times their relaxation energy were off by a median factor of 10, and by up to 10⁵. The other 14 were off by a median factor of about 6,000, and by up to 10¹⁰ or more, nearly all too low, as were all 7 at attractive centres.", "barriers": "Missed. The cross-sections' own had a value for only 11, which missed by 0.02 eV on average, or as much as their size. Of the 16 classical barriers on the curves, 8 were under 0.1 eV, and the rest were 0.12 to 2.3 eV. So a high barrier or a small cross-section here doesn't show that the real capture is slow."}, "known_error": "A random sample, of 69 levels of 25 defects, was repeated in HSE06 in a cell about twice as large, at one k-point. In gaps over 2 eV the levels moved by 0.3% of the gap on average, the relaxation energies by 1.5% of their mean and the barriers by 5% of theirs. In narrower gaps those were 1.3%, 7% and 27%, the last mostly in a few cases. Cross-sections typically moved under twofold, but at worst by over 10⁵ (in Ge). By the later, fuller set of those repeats, about one in nine distances between the minima, and one in seven Huang–Rhys factors, moved by 10% or more. Searching 26 crossings in all coordinates changed their barriers by about 20% of their mean, and lowered 5 by over 0.1 eV. In a small cell, VASP's HSE06 repeated 172 sums of the two relaxation energies to 0.3% of their mean in the wider gaps, and to 0.5% in the narrower. In one more it ended in another electronic state, and was 55% higher. A barrier that rests on an extended curve is rough. Searching 47 defects again, with three times the random moves, found a state that was over 0.1 eV lower at 5 of their 154 stable charges (3%), all in oxides.", "definitions": "Q is the mass-weighted distance along the straight line from the higher charge's minimum (x = 0) to the lower's (x = 1). A charge's relaxation energy is its energy at the other's structure above its own minimum. Its phonon energy is from the cell's curvature along Q about that minimum, and its Huang–Rhys factor counts the phonons in its relaxation. A barrier on the curves is the least classical energy at which the two states meet, with the carrier at its band's edge. Tunnelling or a crossing off the line can make a real activation energy far lower, and a repulsive centre's field adds to it. Marcus's is (released − λ)²/4λ, for the mean relaxation energy λ, where the two are within twofold. A capture is inverted if it releases more than the final charge's relaxation energy. Light's energies are vertical ones, between the level and that band's edge. They're given where they lie in the gap and both charges keep the carrier on the defect, and don't show that it glows. A width is at half height, for a Gaussian. It takes one vibration along the line for all those in the cell, and so is narrower than they would give wherever soft and stiff ones both take part. A cross-section is for direct capture by many phonons alone, into one final structure, and is the coefficient over √(3kT/m), with the density-of-states mass. It leaves out capture through excited or hydrogen-like states, other vibrations, Auger capture and light, so a real one can be far larger. The carrier is taken to be in its band, though many oxides trap holes by themselves. A host's atom between the sites, with an empty site beside it, has sometimes just swung aside by about 1 Å, with its bonds whole. A small v is a vacancy.", "notes_with_values_in_HSE06_unless_they_name_another_method": ["In this host HSE06 traps a hole with no defect, about 0.12 eV from its band's edge. So a defect binds one only by as much as its level is deeper than that.", "Some of these results are doubtful; see the notes after them."], "band_gap_eV": {"HSE06": 2.6, "DD-r²SCAN": 3.52, "HISS": 3.55, "r²SCAN": 1.67}, "level_above_valence_band_eV": {"HSE06": 1.37, "DD-r²SCAN": 1.72, "HISS": 1.89, "r²SCAN": 0.52}, "distance_between_the_minima_u½Å": {"HSE06": 7.3, "DD-r²SCAN": 7.37, "HISS": 7.46, "r²SCAN": 7.09}, "longest_move_of_an_atom_Å": {"HSE06": 0.65, "DD-r²SCAN": 0.65, "HISS": 0.67, "r²SCAN": 0.6}, "part_of_each_relaxation_energy_from_ions_beyond_the_cell_eV": 0.22, "states": [{"charge": 6, "net_spin_μB": 0, "structure_in_HSE06": "One In lies between the sites, with 6 O at 2.13 to 2.18 Å, 3 In at 2.79 to 2.86 Å and 1 Te at 2.85 Å. One Te lies 0.74 Å from a 6-fold site of In, with 5 O at 1.97 to 2.15 Å and 1 In at 2.85 Å. A 4-fold site of O is empty, 3.62 Å from the In and 2.00 Å from the Te. Those two atoms are 2.85 Å apart. Of the host's other atoms, these have drawn apart: In–O from 2.14 to 2.96 Å, O–In from 2.14 to 2.99 Å and In–O from 2.14 to 2.90 Å.", "relaxation_energy_eV": {"HSE06": 1.63, "DD-r²SCAN": 1.65, "HISS": 1.78, "r²SCAN": 1.38}, "phonon_energy_meV": {"HSE06": 30, "DD-r²SCAN": 30, "HISS": 31, "r²SCAN": 27}, "Huang_Rhys_factor": {"HSE06": 51.0, "DD-r²SCAN": 51.0, "HISS": 53.0, "r²SCAN": 46.0}}, {"charge": 5, "net_spin_μB": 1, "structure_in_HSE06": "One In lies between the sites, with 6 O at 2.11 to 2.32 Å, 2 In at 2.79 to 2.80 Å and 1 Te at 2.94 Å. One Te lies between the sites, with 3 O at 1.99 Å and 4 In at 2.94 to 3.32 Å. A 6-fold site of In is empty, 1.90 Å from the In and 1.06 Å from the Te. A 4-fold site of O is empty, 3.43 Å from the In and 2.18 Å from the Te. The two empty sites are 2.18 Å apart. Those two atoms are 2.94 Å apart. Of the host's other atoms, these have drawn apart: In–O from 2.14 to 2.99 Å.", "relaxation_is_a_rough_one_from_an_extended_curve_in": "HSE06, DD-r²SCAN, HISS and r²SCAN", "relaxation_energy_eV": {"HSE06": 1.92, "DD-r²SCAN": 2.23, "HISS": 2.33, "r²SCAN": 1.48}, "phonon_energy_meV": {"HSE06": 25, "DD-r²SCAN": 25, "HISS": 26, "r²SCAN": 24}, "Huang_Rhys_factor": {"HSE06": 72.0, "DD-r²SCAN": 82.0, "HISS": 85.0, "r²SCAN": 56.0}}], "electron_capture": {"reaction": "Te_O(+6) + e⁻ → Te_O(+5)", "centre": "attractive", "energy_released_eV": {"HSE06": 1.23, "DD-r²SCAN": 1.8, "HISS": 1.66, "r²SCAN": 1.15}, "barrier_rests_on_an_extended_curve_in": "HSE06, DD-r²SCAN, HISS and r²SCAN", "barrier_on_the_curves_eV": {"DD-r²SCAN": 0.04, "r²SCAN": 0.04}, "Marcus's_barrier_eV": {"HSE06": 0.04, "DD-r²SCAN": 0.0, "HISS": 0.02, "r²SCAN": 0.01}, "absorbed_light_that_frees_the_carrier_eV": {"DD-r²SCAN": 3.45, "HISS": 3.44}, "doubts_on_the_cross_section": "The coupling along the line is very weak, as it is where symmetry forbids it, so other vibrations, or a band just past the edge, may carry the capture. An attractive centre often captures much faster through its hydrogen-like states.", "direct_multiphonon_cross_section_at_300_K_cm²": {"HSE06": 2.7e-16, "DD-r²SCAN": 5.2e-15, "HISS": 6.5e-16, "r²SCAN": 7e-15}, "its_range_among_the_hybrids_in_decades": 1.3, "in_HSE06": {"coupling_eV_per_u½Å": 0.0029, "coupling_taken_at": "Te_O(+5)", "Sommerfeld_factor_at_300_K": 43.0, "coefficient_at_300_K_cm³_per_s": 6.9e-09, "cross_section_cm²": {"150 K": 3.6e-17, "450 K": 5.8e-16}, "its_activation_energy_near_300_K_eV": 0.06}}, "hole_capture": {"reaction": "Te_O(+5) + h⁺ → Te_O(+6)", "centre": "repulsive", "energy_released_eV": {"HSE06": 1.37, "DD-r²SCAN": 1.72, "HISS": 1.89, "r²SCAN": 0.52}, "barrier_on_the_curves_eV": {"HSE06": 0.03, "DD-r²SCAN": 0.0, "HISS": 0.01}, "Marcus's_barrier_eV": {"HSE06": 0.02, "DD-r²SCAN": 0.01, "HISS": 0.0, "r²SCAN": 0.15}, "emitted_light_eV": {"DD-r²SCAN": 0.07, "HISS": 0.11}, "doubts_on_the_cross_section": "In HSE06 the curves cross close to the minimum at which the coupling was taken, where a coupling that is linear in the move vanishes, so the cross-section may be off tenfold or more, mostly by being too small. A point charge overstates the repulsion of so heavy or weakly screened a carrier.", "direct_multiphonon_cross_section_at_300_K_cm²": {"HSE06": "under 1e-24", "r²SCAN": "under 1e-24"}, "in_HSE06": {"coupling_eV_per_u½Å": 0.0044, "coupling_taken_at": "Te_O(+5)", "Sommerfeld_factor_at_300_K": 3.7e-20}}, "agreement_between_methods": {"the_level_lies": {"in the gap's upper half": "HSE06 and HISS", "in the gap's lower half": "DD-r²SCAN and r²SCAN"}, "the_lower_barrier_on_the_curves_is": {"the hole's": "HSE06 and HISS", "neither, within 0.05 eV or both too high": "DD-r²SCAN", "the electron's": "r²SCAN"}, "the_electron's_capture_is": {"not inverted": "HSE06, DD-r²SCAN, HISS and r²SCAN"}, "the_hole's_capture_is": {"not inverted": "HSE06 and r²SCAN", "inverted": "DD-r²SCAN and HISS"}, "range_of_λ_among_the_hybrids_as_percent_of_its_mean": 15}, "atoms_in_HSE06": {"orbital_that_takes_the_carrier": "By Löwdin's projections at x = 0.5 and one k-point, which can make like atoms differ, it has 48% on Te1 (mostly p), 6% on O3 (mostly p), 6% on O2 (mostly p), 5% on O6 (mostly p) and 5% on O4 (mostly p), and 4% on the half of the atoms that is furthest from the defect.", "bonds_and_near_distances_that_change_most_Å_from_+6_to_+5": ["O4–Te1 2.132 → 3.046", "O6–Te1 2.147 → 3.000", "O4–In5 2.991 → 2.259", "In6–O6 2.960 → 2.240", "In8–Te1 3.371 → 3.098", "In7–Te1 3.369 → 3.188"], "columns": "atom | place at x = 0, in Å from the defect's middle | move to x = 1, in Å | moments at x = 0 and 1, in μB | Bader charges likewise", "nearest_atoms": ["In1 | -1.38 -1.36 -0.71 | 0.13 0.12 0.11 | 0.00 0.02 | 1.89 1.89", "Te1 | 0.17 0.22 1.08 | 0.06 0.10 0.33 | 0.00 0.51 | 2.39 1.74", "O1 | -1.20 -1.16 1.40 | 0.01 0.08 0.14 | 0.00 0.04 | -1.28 -1.26", "O2 | 1.18 -1.11 2.18 | 0.08 -0.11 -0.06 | 0.00 0.08 | -1.28 -1.26", "O3 | -1.17 1.28 2.11 | -0.13 0.15 -0.10 | 0.00 0.09 | -1.28 -1.26", "O4 | 0.77 -1.11 -0.48 | 0.04 -0.52 -0.38 | 0.00 0.03 | -1.29 -1.29", "O5 | -1.60 -1.09 -2.82 | 0.07 -0.09 -0.03 | 0.00 0.00 | -1.29 -1.31", "O6 | -1.19 0.78 -0.48 | -0.45 0.04 -0.41 | 0.00 0.03 | -1.29 -1.30", "O7 | -1.10 -3.51 -0.78 | -0.10 -0.05 0.06 | 0.00 0.00 | -1.30 -1.31", "O8 | -3.52 -1.52 -0.33 | 0.07 0.05 0.06 | 0.00 0.00 | -1.30 -1.31", "In2 | 2.38 2.79 0.70 | 0.01 0.00 -0.03 | 0.00 0.01 | 1.90 1.90", "In3 | -0.31 2.42 -1.69 | -0.06 -0.05 -0.01 | 0.00 0.01 | 1.94 1.94", "In4 | 2.08 -0.34 -2.08 | 0.00 -0.07 -0.06 | 0.00 0.00 | 1.95 1.94", "O9 | 1.13 3.66 -0.79 | -0.01 -0.05 -0.02 | 0.00 0.00 | -1.28 -1.28", "In5 | -0.15 -3.01 -2.61 | 0.08 0.08 0.12 | 0.00 0.00 | 1.89 1.94", "In6 | -3.44 -0.14 -2.17 | 0.14 0.08 0.07 | 0.00 0.00 | 1.91 1.95", "In7 | 2.76 -0.16 3.20 | 0.04 -0.04 0.01 | 0.00 0.01 | 1.99 1.98", "In8 | -0.18 2.40 3.62 | -0.03 0.04 0.00 | 0.00 0.02 | 1.98 1.97", "O10 | 1.14 0.78 4.27 | -0.01 -0.03 -0.04 | 0.00 0.06 | -1.31 -1.30"]}, "curves_in_HSE06": {"columns": "x | Q in u½Å | the cell's energy in eV above its own minimum, of Te_O(+6) | of Te_O(+5). Brackets mark a point that the curve leaves out, as one charge's electrons are changing their state there or before it, and a dash one that wasn't obtained.", "points": ["-0.48 | -3.47 | 2.674 | (2.966)", "-0.38 | -2.80 | 1.460 | (1.744)", "-0.28 | -2.03 | 0.633 | (0.913)", "-0.20 | -1.47 | 0.292 | (0.570)", "0.00 | 0.00 | 0.000 | (0.278)", "0.17 | 1.22 | 0.109 | (0.388)", "0.33 | 2.43 | 0.341 | (0.614)", "0.50 | 3.65 | 0.605 | 0.601", "0.67 | 4.87 | 0.864 | 0.305", "0.83 | 6.08 | 1.118 | 0.087", "1.00 | 7.30 | 1.409 | 0.000", "1.22 | 8.89 | 1.997 | 0.219", "1.35 | 9.85 | 2.589 | 0.646", "1.49 | 10.84 | 3.534 | 1.455", "1.61 | 11.75 | 4.842 | 2.664"]}, "host_crystal": {"primitive_cell_Å": ["5.0785 5.0785 5.0785", "5.0785 -5.0785 -5.0785", "-5.0785 5.0785 -5.0785"], "supercell_matrix": [[-1, 1, 0], [-1, -1, -2], [-1, -2, -1]], "nearest_image_Å": 14.4, "means_over_directions_in_r²SCAN": {"optical_permittivity": 4.31, "static_permittivity": 10.5, "mean_longitudinal_optical_phonon_meV": 70}, "masses_of_one_band_and_valley_in_HSE06": {"electron": {"density_of_states": 0.22, "harmonic_mean": 0.22}, "hole": {"density_of_states": 5.0, "harmonic_mean": 4.4}}}, "notes_on_the_results": {"notes_with_values_in_HSE06_unless_they_name_another_method": ["This Te_O(+6) lies 0.72 eV above the lowest that was found at that charge, and so is metastable. The level between the two charges' lowest states is at 2.07 eV from the valence band's edge.", "In Te_O(+6) an atom has taken another's site.", "In Te_O(+5), Te has left its site.", "Te_O(+5) has a lower state in which a carrier is spread over the cell, which isn't counted.", "Te_O(+5) is never the lowest charge among the forms that keep its name (a negative U), by at least 0.79 eV: +6 and +4 are equal at 1.30 eV from the valence band's edge.", "In HSE06, DD-r²SCAN, HISS and r²SCAN the charge correction of Te_O(+6) is large or fits poorly, so the level is less sure.", "In HSE06, DD-r²SCAN, HISS and r²SCAN the charge correction of Te_O(+5) is large or fits poorly, so the level is less sure.", "In HSE06, DD-r²SCAN, HISS and r²SCAN an atom moves by over 0.6 Å, so one straight vibration describes the change only roughly."]}, "run_times": ["HSE06 relaxation and search for lower electronic states in our DFT code, 4 runs (160 atoms): 22 to 27 s each on one H100.", "HSE06 in our DFT code: both charges' relaxations, the points of both curves, and the searches for lower electronic states (160 atoms): 213 s on one H100.", "HSE06 relaxation of the perfect supercell, and band edges in the primitive cell, in our DFT code (160 atoms): 18 s on one H200.", "HSE06 electron–phonon couplings with the band edges in our DFT code (160 atoms): 157 s on one H100.", "DD-r²SCAN in our DFT code: both charges' relaxations, the points of both curves, and the searches for lower electronic states (160 atoms): 302 s on one H100.", "DD-r²SCAN relaxation of the perfect supercell, and band edges in the primitive cell, in our DFT code (160 atoms): 17 s on one H100.", "HISS in our DFT code: both charges' relaxations, the points of both curves, and the searches for lower electronic states (160 atoms): 333 s on one H100.", "HISS relaxation of the perfect supercell, and band edges in the primitive cell, in our DFT code (160 atoms): 38 s on one H200.", "r²SCAN in our DFT code: both charges' relaxations, the points of both curves, and the searches for lower electronic states (160 atoms): 1,039 s on 32 vCPUs (AMD EPYC 9755).", "r²SCAN relaxation of the perfect supercell, and band edges in the primitive cell, in our DFT code (160 atoms): 28 s on 32 vCPUs (AMD EPYC)."]}